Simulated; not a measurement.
{"material": "amorphous SiO₂/largely crystalline HfO₂ with an oxide layer of 75% Al and 25% Eu", "family": "dipole layers between amorphous silica and largely crystalline hafnia", "design": {"dopant": "Eu", "codopant": "Al", "share": 75}, "added_cations_1e14_per_cm2": {"Al": 5.44, "Eu": 1.81}, "method": "Learned potentials made this structure. NEP89 quenched the two films, and PET-MAD relaxed them, and then, with every mass set to 25 u, melted the middle of the stack at 5000 K, held it at 3200 K for 4.5 ps, cooled it to 1400 K in 9 ps and then to 100 K, and relaxed it. r²SCAN in VASP at 420 eV (PAW, Γ point, dipole correction) then relaxed it for up to 12 steps, towards 0.12 eV/Å. Atoms tagged 0 stayed where the potentials put them, and those tagged 2 moved as one body. A threshold shift is the vacuum step of a blank, which is the same stack with a layer of HfO₂, less this stack's. The learned potential is poor for open 4f shells, so it melted Y in place of Eu, and only the DFT relaxation tells the two apart. There Eu is trivalent, with its 4f electrons held in the core, so their levels are left out of the gap. Our DFT code has no PAW file of Eu, Gd or Yb with 4f in the core, so VASP calculated these cells. The undoped ones are our DFT code's.", "check_against_measurements": "This method missed its check: for six elements, differences between mean shifts were 0.32 V off, where 0.25 was allowed and predicting no change gives 0.44. That supports a large change's direction, and not its size. The other quantities are unchecked. Measured with Al alone, in other stacks: +40 mV for each 10¹⁴/cm² (Suarez-Segovia et al., IEEE Electron Device Letters), and +0.12 V for 0.56 nm of its oxide (Zheng et al., IEEE Transactions on Electron Devices, 2022). No measured shift was compared for Eu.", "limits": "There is no silicon channel, gate metal or fixed charge, and the layer was put at the interface by hand. The potentials have no explicit long-range electrostatics. PET-MAD's energies favour large dipoles more than r²SCAN's do, so it probably exaggerates differences between layers. The slab's free faces can set its gap. The melt's height is fixed by an assumed volume for each oxide, which the added thickness mostly repeats.", "note": "This is one small glass. Its step scatters from glass to glass by 0.6 to 1.2 V, depending on the layer, so only the mean of many is a prediction. A state's shares are of its weight inside VASP's PAW spheres, and another division would give other shares.", "zero_of_the_shifts": "The blank only adds HfO₂ to HfO₂, which should shift nothing, yet its vacuum step lies 0.26 ± 0.05 V from that of the stack with no layer, for an unknown cause. So the zero of these shifts is unsure by about that much, and those from the blank were mostly more negative than the measured ones.", "threshold_shift_of_all_cells_V": {"mean": 0.061, "standard_error": 0.088, "cells": 125, "mean_from_the_stack_with_no_layer": 0.329}, "r2SCAN": {"vacuum_step_hafnia_less_silica_eV": -1.247, "slab_gap_eV": 4.1, "highest_filled_state_shares": {"O": 0.87, "Si": 0.0, "Hf": 0.09, "Al": 0.0, "Eu": 0.04}, "lowest_empty_state_shares": {"O": 0.15, "Si": 0.0, "Hf": 0.85, "Al": 0.0, "Eu": 0.0}, "threshold_shift_V": -0.17, "largest_force_left_eV_per_angstrom": 0.084, "dopants": {"Al": {"effective_coordination_number": 4.12, "oxygen_bond_angstrom": 1.794, "share_of_its_oxygens_on_Si": 0.48, "share_of_its_oxygens_on_Hf": 0.52}, "Eu": {"effective_coordination_number": 5.53, "oxygen_bond_angstrom": 2.322, "share_of_its_oxygens_on_Si": 0.27, "share_of_its_oxygens_on_Hf": 0.64}}, "Si_O_Si_bridges": 42, "oxygens_on_one_Si": 12, "O_O_bonds": 0}, "structure_from_the_learned_potentials": {"cell_angstrom": [10.5, 10.5, 29.0], "elements": "O O O O O O Si O O O O O Si Si O O Si O O Si O O Si Si O O O Si O Si Si O O O O O Si O O O Si O O Si Si Si O Si Si Si Si Si O O Si Si O O O O O Si O O Si O O O O O O O Hf O Hf Hf O Hf Hf Hf O Hf O O O O O O O Hf Hf O Hf Hf O O O O Hf O O O Hf O O O O Hf O O O O O Hf O O O Hf Hf Hf O Hf O O O Hf Hf O O O O O O O O O O Hf Hf O O O Hf O O Al O O O Al Al O Al O Al O O Eu Eu O O Al O O", "tags": "11011101000011110100001111110101011001101010001011111001111110011000000121112121222212212121211121221121211211122111211112222122112212222121112211111111111111111111", "positions_angstrom": [[10.062, 5.507, 10.979], [2.511, 7.306, 14.594], [5.738, 10.232, 6.476], [2.535, 1.219, 13.193], [4.662, 5.683, 11.276], [5.035, 1.27, 13.545], [6.43, 6.566, 7.704], [6.104, 6.893, 13.311], [1.25, 0.537, 7.589], [0.655, 1.933, 5.468], [3.642, 8.702, 6.914], [6.142, 5.999, 9.226], [8.37, 5.408, 14.839], [5.132, 6.815, 10.202], [10.064, 1.325, 9.262], [3.765, 3.24, 12.023], [0.728, 7.141, 8.105], [2.292, 1.928, 9.567], [9.621, 7.134, 5.558], [8.644, 1.46, 8.443], [10.139, 5.967, 7.862], [3.02, 0.403, 5.796], [6.793, 7.939, 12.306], [10.238, 2.074, 12.798], [6.35, 2.64, 11.766], [8.871, 2.395, 12.008], [0.898, 7.087, 12.478], [3.416, 4.887, 11.832], [0.461, 9.756, 5.363], [4.953, 1.978, 12.089], [0.999, 1.764, 8.626], [8.137, 7.173, 11.721], [2.16, 6.698, 7.453], [0.955, 7.308, 9.718], [7.74, 4.584, 11.067], [4.944, 6.432, 6.99], [1.363, 0.512, 5.972], [7.789, 2.399, 9.496], [4.597, 1.112, 10.777], [7.773, 0.113, 8.217], [3.372, 0.714, 9.821], [8.379, 9.39, 6.047], [8.382, 6.919, 15.422], [7.14, 9.61, 7.104], [4.124, 10.233, 6.853], [3.674, 7.267, 7.625], [8.941, 5.26, 13.364], [10.28, 2.947, 6.453], [1.232, 7.937, 13.825], [9.375, 8.08, 16.095], [1.756, 0.099, 12.26], [7.735, 2.97, 11.024], [2.17, 5.297, 10.903], [0.056, 8.493, 7.51], [9.87, 8.713, 6.057], [8.685, 5.664, 11.786], [0.274, 0.692, 12.081], [1.753, 9.342, 13.25], [7.115, 9.344, 12.99], [0.06, 8.137, 14.951], [10.106, 1.853, 14.402], [9.252, 5.818, 6.506], [8.962, 2.128, 6.991], [5.788, 8.043, 10.999], [0.921, 6.342, 11.027], [9.746, 4.379, 5.862], [3.961, 7.389, 9.22], [6.796, 8.162, 7.767], [7.65, 5.815, 6.912], [4.055, 0.388, 8.347], [0.745, 3.134, 7.769], [2.48, 10.234, 10.822], [5.189, 6.621, 22.107], [9.658, 7.453, 17.6], [3.197, 8.064, 19.578], [3.541, 1.175, 15.107], [5.188, 2.737, 23.58], [7.122, 7.992, 19.524], [3.438, 4.033, 23.21], [1.967, 0.06, 18.26], [1.689, 2.737, 23.582], [6.94, 9.284, 23.208], [10.439, 0.254, 21.821], [6.938, 2.783, 21.625], [10.324, 4.915, 18.22], [5.191, 7.989, 23.578], [5.188, 10.429, 23.632], [3.429, 1.594, 17.919], [3.437, 2.782, 21.625], [1.79, 5.502, 18.122], [3.439, 9.283, 23.208], [2.475, 10.334, 16.136], [6.936, 4.033, 23.21], [10.281, 3.109, 19.343], [1.733, 8.344, 17.907], [9.811, 2.112, 17.522], [3.439, 0.255, 21.818], [8.439, 4.202, 19.472], [8.687, 6.619, 22.108], [10.442, 8.034, 21.621], [1.755, 9.472, 20.061], [0.007, 10.166, 18.214], [10.439, 9.281, 23.209], [1.577, 6.786, 19.933], [3.44, 5.506, 21.821], [1.612, 4.04, 19.621], [6.669, 9.575, 18.395], [1.688, 6.619, 22.105], [8.58, 9.509, 16.254], [1.63, 5.372, 16.195], [7.026, 1.574, 18.083], [8.689, 7.988, 23.579], [8.688, 10.43, 23.637], [6.859, 3.002, 19.51], [5.222, 4.231, 19.856], [5.218, 7.11, 19.922], [10.44, 2.781, 21.628], [8.591, 0.258, 18.34], [0.082, 8.39, 19.411], [3.321, 2.929, 19.481], [1.618, 1.586, 19.764], [5.19, 1.37, 22.107], [3.44, 8.032, 21.623], [1.688, 5.179, 23.633], [5.188, 5.179, 23.634], [5.168, 5.483, 18.292], [1.689, 1.369, 22.109], [8.69, 2.738, 23.582], [8.865, 4.214, 15.859], [6.29, 3.912, 17.546], [8.685, 5.179, 23.636], [6.937, 5.505, 21.82], [3.472, 4.312, 18.008], [6.942, 8.034, 21.622], [1.688, 7.987, 23.576], [6.941, 0.257, 21.82], [1.69, 10.428, 23.635], [5.262, 0.563, 18.118], [10.438, 4.033, 23.212], [3.938, 9.552, 18.43], [7.11, 6.403, 18.183], [8.868, 6.858, 19.985], [8.691, 1.37, 22.111], [10.436, 5.505, 21.822], [8.739, 9.331, 19.758], [8.818, 5.781, 18.552], [2.956, 3.022, 15.025], [2.883, 4.971, 13.369], [3.593, 6.776, 18.043], [7.022, 3.564, 16.035], [2.899, 5.547, 15.054], [5.61, 8.393, 15.593], [2.359, 3.085, 13.361], [4.453, 5.975, 15.782], [9.352, 2.436, 15.825], [5.144, 1.598, 19.937], [6.761, 5.043, 15.021], [3.49, 8.29, 16.343], [6.847, 10.259, 14.877], [5.201, 0.641, 16.116], [7.618, 2.004, 15.523], [5.826, 6.733, 14.984], [0.822, 3.255, 12.62], [8.744, 1.63, 19.949]]}, "structure_after_r2SCAN": {"cell_angstrom": [10.5, 10.5, 29.0], "elements": "O O O O O O Si O O O O O Si Si O O Si O O Si O O Si Si O O O Si O Si Si O O O O O Si O O O Si O O Si Si Si O Si Si Si Si Si O O Si Si O O O O O Si O O Si O O O O O O O Hf O Hf Hf O Hf Hf Hf O Hf O O O O O O O Hf Hf O Hf Hf O O O O Hf O O O Hf O O O O Hf O O O O O Hf O O O Hf Hf Hf O Hf O O O Hf Hf O O O O O O O O O O Hf Hf O O O Hf O O Al O O O Al Al O Al O Al O O Eu Eu O O Al O O", "tags": "11011101000011110100001111110101011001101010001011111001111110011000000121112121222212212121211121221121211211122111211112222122112212222121112211111111111111111111", "positions_angstrom": [[10.176, 5.377, 10.72], [2.638, 7.111, 14.382], [5.738, 10.232, 6.476], [2.536, 1.181, 13.169], [4.667, 5.78, 11.304], [5.031, 1.376, 13.507], [6.43, 6.566, 7.704], [6.453, 6.815, 13.04], [1.25, 0.537, 7.589], [0.655, 1.933, 5.468], [3.642, 8.702, 6.914], [6.142, 5.999, 9.226], [8.484, 5.306, 14.538], [5.153, 6.851, 10.181], [10.06, 1.341, 9.262], [3.806, 3.228, 11.859], [0.728, 7.141, 8.105], [2.295, 1.904, 9.572], [9.621, 7.134, 5.558], [8.644, 1.46, 8.443], [10.139, 5.967, 7.862], [3.02, 0.403, 5.796], [7.036, 7.924, 12.038], [10.301, 1.971, 12.579], [6.394, 2.706, 11.745], [8.903, 2.328, 11.866], [0.958, 6.957, 12.318], [3.43, 4.86, 11.652], [0.461, 9.756, 5.363], [5.003, 2.016, 12.024], [0.999, 1.764, 8.626], [8.344, 7.172, 11.369], [2.16, 6.698, 7.453], [0.988, 7.363, 9.687], [7.796, 4.579, 10.908], [4.944, 6.432, 6.99], [1.363, 0.512, 5.972], [7.744, 2.397, 9.429], [4.669, 1.119, 10.732], [7.773, 0.113, 8.217], [3.412, 0.717, 9.811], [8.379, 9.39, 6.047], [8.478, 6.788, 15.172], [7.14, 9.61, 7.104], [4.124, 10.233, 6.853], [3.674, 7.267, 7.625], [9.12, 5.244, 13.094], [10.28, 2.947, 6.453], [1.362, 7.777, 13.65], [9.474, 7.931, 15.84], [1.827, 0.015, 12.216], [7.753, 2.972, 10.942], [2.257, 5.239, 10.624], [0.056, 8.493, 7.51], [9.87, 8.713, 6.057], [8.817, 5.64, 11.526], [0.333, 0.55, 11.947], [1.895, 9.209, 13.133], [7.38, 9.328, 12.699], [0.171, 8.01, 14.739], [10.227, 1.767, 14.186], [9.252, 5.818, 6.506], [8.962, 2.128, 6.991], [5.89, 8.096, 10.869], [1.001, 6.254, 10.862], [9.746, 4.379, 5.862], [3.961, 7.389, 9.22], [6.796, 8.162, 7.767], [7.65, 5.815, 6.912], [4.055, 0.388, 8.347], [0.745, 3.134, 7.769], [2.591, 10.189, 10.797], [5.231, 6.427, 21.703], [9.75, 7.275, 17.326], [3.228, 7.908, 19.195], [3.543, 1.254, 15.11], [5.23, 2.543, 23.176], [7.157, 7.788, 19.14], [3.48, 3.839, 22.806], [1.983, -0.084, 17.937], [1.731, 2.544, 23.178], [6.982, 9.09, 22.804], [10.481, 0.06, 21.418], [6.98, 2.59, 21.222], [10.366, 4.748, 17.914], [5.233, 7.795, 23.174], [5.23, 10.236, 23.228], [3.531, 1.528, 17.421], [3.479, 2.588, 21.221], [1.815, 5.356, 17.789], [3.481, 9.09, 22.804], [2.402, 10.314, 15.852], [6.978, 3.839, 22.806], [10.302, 2.969, 19.006], [1.788, 8.258, 17.58], [9.881, 1.965, 17.23], [3.481, 0.062, 21.414], [8.455, 4.021, 19.078], [8.729, 6.426, 21.704], [10.484, 7.84, 21.217], [1.786, 9.29, 19.742], [0.042, 10.026, 17.945], [10.481, 9.087, 22.805], [1.616, 6.619, 19.551], [3.482, 5.312, 21.417], [1.662, 3.848, 19.25], [6.685, 9.39, 18.054], [1.73, 6.426, 21.702], [8.684, 9.361, 16.025], [1.601, 5.256, 15.894], [7.064, 1.387, 17.716], [8.731, 7.794, 23.175], [8.73, 10.236, 23.233], [6.878, 2.842, 19.117], [5.252, 4.058, 19.427], [5.258, 6.923, 19.514], [10.482, 2.587, 21.224], [8.637, 0.074, 18.018], [0.133, 8.244, 19.09], [3.386, 2.796, 19.087], [1.767, 1.399, 19.407], [5.232, 1.176, 21.703], [3.482, 7.839, 21.219], [1.73, 4.985, 23.229], [5.23, 4.986, 23.23], [5.188, 5.341, 17.846], [1.731, 1.176, 21.705], [8.732, 2.545, 23.178], [8.925, 4.091, 15.565], [6.298, 3.728, 17.146], [8.727, 4.985, 23.232], [6.979, 5.312, 21.416], [3.493, 4.194, 17.635], [6.984, 7.84, 21.218], [1.73, 7.794, 23.173], [6.983, 0.064, 21.416], [1.732, 10.235, 23.231], [5.327, 0.372, 17.804], [10.48, 3.84, 22.808], [3.948, 9.47, 18.172], [7.158, 6.219, 17.783], [8.874, 6.656, 19.623], [8.733, 1.177, 21.707], [10.478, 5.312, 21.418], [8.755, 9.128, 19.396], [8.858, 5.61, 18.181], [3.029, 3.171, 14.82], [2.784, 4.92, 13.125], [3.617, 6.659, 17.635], [7.082, 3.439, 15.654], [2.992, 5.226, 14.874], [5.769, 8.169, 15.268], [2.376, 3.038, 13.156], [4.605, 5.717, 15.487], [9.416, 2.326, 15.566], [5.164, 1.436, 19.556], [6.876, 4.895, 14.63], [3.633, 8.301, 15.961], [6.947, 10.133, 14.625], [5.112, 0.221, 15.823], [7.697, 1.875, 15.212], [5.933, 6.535, 14.639], [0.876, 3.141, 12.336], [8.778, 1.463, 19.585]]}, "run_times": ["melt and quench of 2 cells with the learned potential PET-MAD, 64 runs (164 atoms): 3,118 to 6,490 s each on 4 vCPUs (AMD EPYC).", "r²SCAN relaxation in VASP, 128 runs (164 atoms): 824 to 10,440 s each on 16 vCPUs (AMD EPYC, Intel Xeon).", "HSE06 single point in VASP, 4 runs (164 atoms): 1,146 to 2,116 s each on 16 vCPUs (AMD EPYC)."]}